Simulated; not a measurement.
{"formula": "CaCuIn4", "space_group": "Cmcm", "property": "orbital make-up of the electronic states", "method": {"name": "r²SCAN, with Löwdin's projections of the states", "program": "our DFT code", "known_error": "In our tests on 61 crystals, our DFT code and VASP agreed within 0.05 eV on a centre and 1 point on a share nine times in ten, but another choice of orbitals often changes a share by 10 to 60% of itself, and typically moves a centre by 0.1 eV, or by 0.3 for an early metal's d and 0.7 for a metal's p."}, "notes": ["Our DFT code projects the states on free atoms' orbitals, made orthogonal by Löwdin's method, and our own script averages over energy, so counts and shares are approximate.", "A shell's centre is the mean energy of the middle 80% of its filled states, over all its element's atoms, and its marks are the means around their 10% and 90% points. Its count includes its share of the bonds, so a formally empty shell has one too.", "Energies are from the Fermi level, and states are counted down to −12 eV, or −17 for In 5s and In 5p. A shell may have gaps between its marks, so its centre is a mean and needn't be a level. Weight in a distant band can pull a mark far out, and the centre too.", "Densities of states are of both spins, and are converged to about 5%, except beside narrow peaks and in dips. Those at the Fermi level are averaged over about 0.1 eV, so beside a steep edge they take in its tail.", "The rest of the states lies in shells that aren't named, such as most elements' outer s, or in no orbital, as between the atoms. Most metals' empty p shells aren't projected on, so their neighbours' counts and shares take in part of that weight.", "The empty d shell of Ca is projected on for the shares, and not for the counts.", "The d shell of Ca is wide enough to take in part of the neighbours' states, so its weight at the Fermi level can be too high.", "These states are calculated without spin–orbit coupling, which would split In 5p."], "structure": {"cell": {"a": 4.457, "b": 16.739, "c": 7.437}, "sites": [["Ca", "4c", 0, 0.3764, 0.25], ["Cu", "4c", 0, 0.7272, 0.25], ["In", "4a", 0, 0, 0], ["In", "4c", 0, 0.569, 0.25], ["In", "8f", 0, 0.1848, 0.0486]], "relaxed_in": "r²SCAN", "starting_structure": "a calculated one from the Alexandria database"}, "values": {"filled_shells": {"Cu 3d": {"electrons_per_atom": 9.7, "centre_eV": -3.6, "lower_mark_eV": -4.2, "upper_mark_eV": -2.9}, "In 5s": {"electrons_per_atom": 1.2, "centre_eV": -5.54, "lower_mark_eV": -8.8, "upper_mark_eV": -1.5}, "In 5p": {"electrons_per_atom": 2.3, "centre_eV": -3.23, "lower_mark_eV": -7.4, "upper_mark_eV": -0.7}}, "states_at_the_fermi_level_per_eV_per_atom": 0.28, "mean_states_per_eV_per_atom_in_ranges_from_the_fermi_level": {"−1.5 to 0 eV": 0.36, "−0.3 to 0 eV": 0.27, "0 to 0.3 eV": 0.29, "0 to 1.5 eV": 0.39}, "shares_at_the_fermi_level_percent": {"In 5p": 54, "In 5s": 20, "Ca 3d": 16, "Cu 3d": 4, "the rest": 6}, "states_at_the_fermi_level_per_eV_per_atom_of_its_element": {"Ca 3d": 0.27, "Cu 3d": 0.064, "In 5s": 0.086, "In 5p": 0.23}}, "ground_state": {"method": "r²SCAN", "program": "our DFT code", "energy_above_hull_meV_per_atom": 17, "magnetic_order": "none"}, "notes_on_the_results": {"notes": ["Within 1.5 eV of the Fermi level the density of states, per eV and atom and averaged over about 0.1 eV, is highest (0.54) at +1.45 eV. Within 1.5 eV of the Fermi level it is lowest (0.27) at −0.20 eV.", "The remaining notes are on the crystal's structure and ground state.", "The crystal's relaxation began in space group P2_1/m with 12 atoms in the primitive cell, and ended within 0.03 Å of the higher symmetry of space group Cmcm."]}, "run_times": {"this_property": ["Our DFT code, r²SCAN single point with density of states, 2 runs (12 atoms, 200 k-points, 1,080-point k-mesh for the density of states): 57 to 58 s each on 16 vCPUs (AMD EPYC).", "Of these, the runs added for the analysis of the shells (methods run: r²SCAN) used 15 vCPU-minutes.", "Of these, the runs added for the analysis of the Fermi level (methods run: r²SCAN) used 15 vCPU-minutes.", "A calculation may also rest on runs that weren't added for it."]}}